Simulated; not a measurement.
{"formula": "FeNiRhZn", "space_group": "F-43m", "property": "plasma frequency and Fermi velocity", "method": {"name": "r²SCAN", "program": "The DFT code and BoltzTraP2 26.3.1", "known_error": "In our tests on 28 metals, its plasma frequencies missed the measured ones by 13% in the median and were mostly too high, most of all in the magnets Fe and FeSn, at 1.7 and 2.6 times the measured."}, "notes": ["BoltzTraP2 interpolated the bands from 145 irreducible k-points. The sums over the Fermi surface are at 300 K, without spin–orbit coupling. The plasma frequency is Drude's, unscreened. All electrons are taken to have one mean free path λ, which isn't calculated. Correlations that make electrons heavier are left out.", "These are the figures of the magnetic order that is given, and can change much with that order.", "The remaining notes are on the crystal's structure and ground state.", "r²SCAN puts the magnetic metals Cr, Fe and Co too low in energy beside many of their compounds, so one that has been made can seem unstable, most of all where that element is among its competing phases.", "r²SCAN can give a metal moments that are too large, or that the real one lacks, and can choose the wrong order."], "structure": {"cell": {"a": 5.851}, "sites": [["Fe", "4a", 0, 0, 0], ["Ni", "4c", 0.25, 0.25, 0.25], ["Rh", "4d", 0.75, 0.75, 0.75], ["Zn", "4b", 0.5, 0.5, 0.5]], "relaxed_in": "r²SCAN", "starting_structure": "a calculated one from the Alexandria database"}, "values": {"plasma_frequency_eV": 5.65, "rms_fermi_velocity_1e5_m_per_s": 4.32, "resistivity_times_mean_free_path_1e-16_ohm_m2": 10.6, "spin_polarisation_of_current_percent": 87}, "ground_state": {"method": "r²SCAN", "program": "dft", "energy_above_hull_meV_per_atom": 26, "magnetic_order": "ferromagnetic"}, "notes_on_the_results": {"notes": ["The mean plasma frequency is 5.46 eV for the majority spin and 1.45 eV for the minority spin, which add in squares. In these sums the two spins have 0.17 and 0.65 states per eV and atom, with root-mean-square velocities of 9.22 and 1.25 × 10⁵ m/s. With one relaxation time, the current's spin polarisation is 87%, in favour of the majority spin."]}, "run_times": {"this_property": ["r²SCAN single point with band energies, 3 runs (4 atoms, 16×16×16 k-mesh, spin-polarised): from 22 s (bands at 56 k-points) to 44 s (bands at 320 k-points) on 4 vCPUs (AMD EPYC), summing to 91 s.", "BoltzTraP2, band interpolation and Boltzmann transport, 2 runs (4 atoms, 8 bands): 22 s (145 irreducible k-points) and 23 s (56 irreducible k-points) on 4 vCPUs (AMD EPYC).", "Together these used 9.1 vCPU-minutes."]}}